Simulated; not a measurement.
{"formula": "BaClF", "space_group": "P4/nmm", "property": "relaxed structure and ground state", "method": {"name": "HSEsol", "program": "dft", "in_general": "The crystal is relaxed with density functional theory in a plane-wave PAW code, using HSEsol, a hybrid of PBEsol with a quarter of exact exchange at short range, with spin. DFT starts from a learned potential's guess (PET-MAD or PET-OMat) where that lies near the starting structure, and from the starting structure too where the guess goes far. A few collinear magnetic orders are tried wherever a moment survives, and the relaxation keeps the starting symmetry unless such an order lowers it. All this is at 0 K, for perfectly ordered crystals, without zero-point energy, spin–orbit coupling, a Hubbard U or long-range dispersion forces. Here r²SCAN relaxes each crystal first and searches its magnetic orders. HSEsol then relaxes it again on a coarser k-mesh, and its energy is corrected to the usual mesh by the change that r²SCAN shows between the two. In HSE06, where we tested it, that leaves an error of about 2 meV per atom in an insulator, and up to 20 in a metal. Where both functionals give a crystal no moments and a gap of over 0.15 eV, and r²SCAN shows that the coarser mesh displaces its structure, that is corrected in the same way.", "caveats": ["HSEsol keeps HSE06's screening length, which HSE06's authors chose partly by its agreement with 13 solids' measured band gaps, and this crystal may have been among them."]}, "values": {"volume_Å3_per_atom": 22.53, "density_g_per_cm3": 4.71, "formation_energy_eV_per_atom": -3.503, "band_gap_eV": 6.65, "least_direct_gap_eV": 6.65, "magnetic_order": "none"}, "structure": {"origin_choice": 2, "cell": {"a": 4.346, "c": 7.157}, "sites": [["Ba", "2c", 0.25, 0.25, 0.2045], ["Cl", "2c", 0.25, 0.25, 0.6483], ["F", "2a", 0.75, 0.25, 0]], "relaxed_in": "HSEsol", "starting_structure": "a measured one from the Crystallography Open Database", "before_relaxation": {"space_group": "P4/nmm", "origin_choice": 2, "cell": {"a": 4.394, "c": 7.225}, "sites": [["Ba", "2c", 0.25, 0.25, 0.2049], ["Cl", "2c", 0.25, 0.25, 0.6472], ["F", "2a", 0.75, 0.25, 0]]}}, "measured": ["Measured at an unlisted temperature: a = 4.394 Å and c = 7.225 Å (Sauvage, Acta Crystallographica B, 1974; COD 9013891). The relaxed volume is 3.1% smaller. In the measured cell, the relaxed fractional coordinates put every atom within 0.01 Å of its measured place."], "notes_on_the_results": {"notes": ["Relaxed BaClF: space group P4/nmm, 6 atoms in the primitive cell, 22.53 Å³ per atom, 4.71 g/cm³", "Neighbours: Ba has 4 F at 2.62 Å and 5 Cl (1 at 3.18 and 4 at 3.25 Å) [1 more Cl at 3.98 Å]. Cl has 5 Ba (1 at 3.18 and 4 at 3.25 Å). F has 4 Ba at 2.62 Å.", "Formation energy: −3.503 eV per atom, from bcc Ba (space group Im-3m), Cl₂ molecules and F₂ molecules.", "Magnetism: no moments.", "r²SCAN had relaxed the crystal to 23.42 Å³ per atom.", "Band gap (HSEsol): 6.65 eV, direct, at Γ. On this structure r²SCAN's gap is 5.92 eV, and direct."]}, "run_times": {"this_calculation": ["r²SCAN single point, 4 runs (6 atoms): from 2 s (32 k-points) to 6 s (64 k-points, spin-polarised) on 4 vCPUs (AMD EPYC), summing to 14 s.", "r²SCAN relaxation (6 atoms, 64 k-points, 5 steps): 10 s on 4 vCPUs (AMD EPYC).", "HSEsol relaxation (6 atoms, 32 k-points, 6 steps): 29 s on 16 vCPUs (AMD EPYC).", "r²SCAN single point with band energies, 2 runs (6 atoms, 64 k-points): 2 s (bands at 3 k-points) and 3 s (bands at 63 k-points) on 4 vCPUs (AMD EPYC).", "HSEsol single point (6 atoms, 75 k-points): 6 s on 16 vCPUs (AMD EPYC).", "Together these used 11 vCPU-minutes."]}}